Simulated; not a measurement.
{"material": "ZrSi on c-BN(110)", "family": "contacts to nitride semiconductors", "design": {"semiconductor": "c-BN", "face": "(110)", "contact": "ZrSi"}, "name": "ZrSi on c-BN(110)", "semiconductor": "c-BN", "semiconductor_face": "(110)", "contact": "ZrSi", "contact_structure": "FeB type", "contact_space_group": "Pnma", "spin": "none, so any magnetic order is left out", "terminating_element": null, "segregated_element": null, "method": "Periodic cells of alternating semiconductor and contact, each with two interfaces and its own orientation of the contact, which takes the strain. The learned potential PET-MAD chose each cell's endings and arrangement. Our DFT code then relaxed all but the semiconductor's middle in r²SCAN (PAW, 480 eV). A barrier joins r²SCAN's Fermi level to the bulk's HSE06 band edges through the electrostatic potential in that middle, with spin–orbit coupling in the valence edge. It and the interface energy are means of the cell's two interfaces. The interface energy is against the bulk semiconductor and the strained contact, whose strain energy is the learned potential's, at the chemical potentials given, which are in the middle of any range that is left free, and against the pure element for any added atoms. That with no reservoir has each cell at the potentials that favour it least, of those that the two crystals allow. A relaxation has settled once its forces are under 0.12 eV/Å and the next step promises under 0.03 eV, or once they are under 0.35 eV/Å and two steps have gained under 0.03 eV.", "check_against_measurements": {"summary": "This method failed its comparison with measurements on such contacts. Against published electron barriers of 13 contacts on GaN and AlN, it was 1.16 eV off (root mean square), though studies of n-type and p-type layers differ by more than that among themselves. Within one study, the difference between two contacts was 1.00 eV off, which is worse than the 0.42 eV of predicting none. AlGaN₂, BN, most compounds and interface energies are unchecked. That comparison came before the search was made to favour stoichiometric faces, and a rerun of most of its cases was still worse than predicting none. The calculated gaps of GaN and AlN are 3.15 and 5.61 eV, against a measured 3.43 (Liu et al., MRS Proceedings) and 6.02 (Physical Review B 82, 075208, 2010). So these values are this method's, and aren't known to be a real contact's.", "properties": {}}, "notes": ["every interface is clean and at 0 K; the search lets the outer 3 to 4 Å of each crystal mix, which for a reactive metal can take up most or all of the contact, as that may be only 11 Å thick", "the search is short and can miss the lowest arrangement, and the barriers have no image lowering or band bending", "the k-mesh is shifted to leave out the zone's centre, so states at a band's very edge aren't sampled; a negative barrier means that the Fermi level lies in the band, and its size is rough", "VASP supplied the band edges' small steps from the k-mesh to the true extrema, and the spin–orbit shift", "in choosing the cells, any more or less N than a stoichiometric face has was priced at whichever end of the semiconductor's range of chemical potentials favours it least"], "electron_barrier_eV": 3.01, "hole_barrier_eV": 2.77, "hse06_band_gap_eV": 5.78, "interface_energy_J_per_m2": 3.18, "interface_energy_with_no_reservoir_J_per_m2": 3.75, "values_are": "means over the cells", "cells_without_a_result": 0, "barrier_standard_error_eV": 0.19, "barrier_standard_error_is": "from the 0.27 eV by which such a contact's cells usually scatter", "chemical_potentials_against_the_elements_eV": {"B": -1.32, "N": -1.32, "Zr": -0.99, "Si": -0.99}, "cells": [{"contact_face": "(100)", "contact_strains_percent": [-3.9, -4.7], "area_angstrom2": 36.9, "formula": "B58N59Si12Zr16", "electron_barrier_eV": 3.13, "hole_barrier_eV": 2.65, "interface_energy_J_per_m2": 2.74, "rough_electron_barriers_at_the_semiconductors_upper_and_lower_faces_from_the_field_in_its_middle_eV": [2.99, 3.27], "k_mesh": [4, 4, 1], "largest_force_eV_per_angstrom": 0.328, "relaxation_settled": true, "thickest_mixed_layer_angstrom": 0.0, "contact_atoms": 28, "contact_atoms_over_3.6_angstrom_from_the_semiconductors": 16, "structure_from_the_learned_potential": {"lattice_angstrom": [[5.11, 3.613, 0.0], [-5.11, 3.613, 0.0], [-0.056, 1.061, 32.363]], "species": ["Si", "Si", "Si", "Si", "Zr", "Zr", "Zr", "Zr", "N", "N", "N", "B", "B", "B", "B", "B", "N", "N", "N", "N", "B", "B", "N", "B", "N", "B", "N", "N", "B", "B", "B", "B", "N", "N", "N", "N", "B", "N", "N", "N", "N", "B", "B", "B", "B", "N", "N", "N", "N", "B", "B", "B", "B", "N", "N", "N", "N", "B", "B", "B", "B", "N", "N", "N", "N", "B", "B", "B", "B", "N", "N", "N", "N", "B", "B", "B", "B", "N", "N", "N", "N", "B", "B", "B", "B", "N", "N", "B", "N", "N", "B", "B", "B", "N", "N", "N", "B", "N", "B", "B", "B", "B", "B", "B", "B", "N", "N", "N", "N", "B", "B", "N", "N", "N", "N", "B", "B", "B", "B", "B", "B", "N", "N", "N", "N", "Zr", "Zr", "Zr", "Zr", "Si", "Si", "Si", "Si", "Zr", "Zr", "Zr", "Zr", "Si", "Si", "Si", "Si", "Zr", "Zr", "Zr", "Zr"], "cartesian_positions_angstrom": [[1.266, 3.167, -11.916], [-3.84, 3.184, -11.894], [2.689, 4.973, -11.384], [-2.402, 4.974, -11.338], [0.045, 4.956, -10.289], [0.041, 1.385, -10.257], [2.554, 3.136, -9.187], [-2.467, 3.093, -9.17], [-1.237, 1.029, -8.358], [1.244, 0.953, -8.352], [1.076, 4.597, -8.336], [0.095, 3.522, -8.307], [-0.04, 0.129, -8.195], [1.268, 5.405, -7.034], [1.294, 1.765, -7.026], [-1.29, 1.807, -7.023], [-0.026, 6.339, -6.99], [0.003, 2.708, -7.011], [-2.555, 2.648, -6.992], [2.563, 2.621, -6.994], [-1.285, 5.574, -6.768], [-2.57, 3.584, -5.771], [-1.265, 4.486, -5.762], [2.558, 3.617, -5.748], [1.279, 4.501, -5.751], [0.024, 3.598, -5.737], [1.268, 0.882, -5.742], [-1.271, 0.896, -5.739], [-0.0, 0.022, -5.681], [1.284, 5.415, -4.461], [-1.282, 1.808, -4.454], [1.279, 1.803, -4.46], [-0.001, 2.702, -4.468], [2.557, 2.708, -4.472], [-2.555, 2.712, -4.471], [-0.004, 6.31, -4.457], [-1.28, 5.419, -4.433], [1.278, 4.517, -3.194], [-1.278, 4.517, -3.194], [-1.278, 0.903, -3.194], [1.278, 0.903, -3.194], [-2.555, 3.613, -3.194], [0.0, 0.0, -3.194], [0.0, 3.613, -3.194], [2.555, 3.613, -3.194], [-2.555, 2.71, -1.916], [0.0, 6.323, -1.916], [0.0, 2.71, -1.916], [2.555, 2.71, -1.916], [-1.278, 5.42, -1.916], [1.278, 1.807, -1.916], [1.278, 5.42, -1.916], [-1.278, 1.807, -1.916], [-1.278, 4.517, -0.639], [1.278, 0.903, -0.639], [1.278, 4.517, -0.639], [-1.278, 0.903, -0.639], [-5.11, 3.613, -0.639], [2.555, 3.613, -0.639], [-2.555, 3.613, -0.639], [0.0, 3.613, -0.639], [0.0, 6.323, 0.639], [2.555, 2.71, 0.639], [-2.555, 2.71, 0.639], [0.0, 2.71, 0.639], [1.278, 1.807, 0.639], [-1.278, 1.807, 0.639], [-1.278, 5.42, 0.639], [1.278, 5.42, 0.639], [1.278, 0.903, 1.916], [-1.278, 0.903, 1.916], [-1.278, 4.517, 1.916], [1.278, 4.517, 1.916], [2.555, 3.613, 1.916], [0.0, 3.613, 1.916], [-5.11, 3.613, 1.916], [-2.555, 3.613, 1.916], [2.555, 2.71, 3.194], [0.0, 2.71, 3.194], [0.0, 6.323, 3.194], [-2.555, 2.71, 3.194], [-1.278, 1.807, 3.194], [1.278, 5.42, 3.194], [1.278, 1.807, 3.194], [-1.278, 5.42, 3.194], [-1.28, 4.518, 4.469], [1.275, 0.906, 4.467], [-0.004, 3.609, 4.464], [1.275, 4.509, 4.462], [-1.276, 0.904, 4.468], [2.559, 3.61, 4.464], [-2.557, 3.613, 4.462], [0.0, -0.002, 4.462], [-0.001, 2.696, 5.741], [-2.56, 2.698, 5.738], [2.554, 2.7, 5.747], [1.278, 5.408, 5.729], [0.002, 6.31, 5.741], [1.277, 1.8, 5.735], [-1.277, 5.412, 5.742], [-1.28, 1.801, 5.738], [-0.006, 3.609, 7.002], [-2.559, 3.604, 7.004], [-0.004, -0.006, 7.004], [2.56, 3.606, 7.013], [1.279, 4.507, 7.013], [1.273, 0.9, 7.019], [-1.285, 4.506, 7.021], [-1.279, 0.898, 7.019], [1.277, 5.41, 8.268], [1.273, 1.8, 8.276], [2.557, 2.684, 8.304], [-0.006, 2.695, 8.301], [-2.556, 2.691, 8.304], [-0.002, 6.306, 8.304], [-1.28, 1.818, 8.304], [-1.275, 5.427, 8.303], [-0.028, 0.095, 9.493], [-0.024, 3.707, 9.492], [2.578, 3.7, 9.5], [-2.528, 3.701, 9.502], [-1.282, 0.89, 9.542], [-1.276, 4.502, 9.544], [1.278, 4.49, 9.57], [-3.832, 4.485, 9.571], [1.265, 6.044, 11.222], [1.265, 2.43, 11.222], [3.849, 4.149, 11.813], [-1.26, 4.149, 11.814], [1.194, 4.23, 13.169], [-3.916, 4.231, 13.169], [-2.416, 2.413, 13.643], [2.694, 2.412, 13.643], [0.016, 6.035, 14.743], [0.016, 2.421, 14.744], [2.566, 4.229, 15.742], [-2.543, 4.23, 15.742], [0.098, 4.232, 16.779], [0.098, 0.616, 16.779], [-1.331, 2.423, 17.354], [-1.331, 6.039, 17.355], [1.312, 6.041, 18.406], [1.315, 2.423, 18.39], [3.876, 4.231, 19.39], [-1.239, 4.234, 19.381]]}, "structure_relaxed_in_r2scan": {"lattice_angstrom": [[5.11, 3.613, 0.0], [-5.11, 3.613, 0.0], [-0.046, 1.065, 32.212]], "species": ["Si", "Si", "Si", "Si", "Zr", "Zr", "Zr", "Zr", "N", "N", "N", "B", "B", "B", "B", "B", "N", "N", "N", "N", "B", "B", "N", "B", "N", "B", "N", "N", "B", "B", "B", "B", "N", "N", "N", "N", "B", "N", "N", "N", "N", "B", "B", "B", "B", "N", "N", "N", "N", "B", "B", "B", "B", "N", "N", "N", "N", "B", "B", "B", "B", "N", "N", "N", "N", "B", "B", "B", "B", "N", "N", "N", "N", "B", "B", "B", "B", "N", "N", "N", "N", "B", "B", "B", "B", "N", "N", "B", "N", "N", "B", "B", "B", "N", "N", "N", "B", "N", "B", "B", "B", "B", "B", "B", "B", "N", "N", "N", "N", "B", "B", "N", "N", "N", "N", "B", "B", "B", "B", "B", "B", "N", "N", "N", "N", "Zr", "Zr", "Zr", "Zr", "Si", "Si", "Si", "Si", "Zr", "Zr", "Zr", "Zr", "Si", "Si", "Si", "Si", "Zr", "Zr", "Zr", "Zr"], "cartesian_positions_angstrom": [[1.223, 3.161, -11.887], [-3.88, 3.177, -11.895], [2.661, 4.98, -11.358], [-2.421, 4.968, -11.312], [0.024, 4.958, -10.254], [0.013, 1.353, -10.285], [2.557, 3.114, -9.141], [-2.476, 3.1, -9.124], [-1.23, 1.033, -8.36], [1.262, 1.008, -8.364], [1.11, 4.605, -8.329], [0.003, 3.637, -8.261], [-0.02, 0.111, -8.253], [1.273, 5.423, -7.031], [1.296, 1.804, -7.035], [-1.29, 1.82, -7.033], [-0.007, 6.354, -7.018], [-0.006, 2.737, -7.015], [-2.557, 2.673, -6.983], [2.564, 2.664, -6.979], [-1.282, 5.544, -6.872], [-2.565, 3.612, -5.778], [-1.269, 4.513, -5.766], [2.557, 3.629, -5.753], [1.273, 4.516, -5.746], [0.011, 3.62, -5.744], [1.27, 0.901, -5.746], [-1.27, 0.904, -5.746], [0.004, 0.022, -5.726], [1.285, 5.424, -4.47], [-1.283, 1.809, -4.473], [1.277, 1.809, -4.473], [-0.004, 2.711, -4.47], [2.556, 2.71, -4.465], [-2.552, 2.719, -4.473], [-0.001, 6.322, -4.465], [-1.28, 5.427, -4.457], [1.278, 4.517, -3.194], [-1.278, 4.517, -3.194], [-1.278, 0.903, -3.194], [1.278, 0.903, -3.194], [-2.555, 3.613, -3.194], [0.0, 0.0, -3.194], [0.0, 3.613, -3.194], [2.555, 3.613, -3.194], [-2.555, 2.71, -1.916], [0.0, 6.323, -1.916], [0.0, 2.71, -1.916], [2.555, 2.71, -1.916], [-1.278, 5.42, -1.916], [1.278, 1.807, -1.916], [1.278, 5.42, -1.916], [-1.278, 1.807, -1.916], [-1.278, 4.517, -0.639], [1.278, 0.903, -0.639], [1.278, 4.517, -0.639], [-1.278, 0.903, -0.639], [-5.11, 3.613, -0.639], [2.555, 3.613, -0.639], [-2.555, 3.613, -0.639], [0.0, 3.613, -0.639], [0.0, 6.323, 0.639], [2.555, 2.71, 0.639], [-2.555, 2.71, 0.639], [0.0, 2.71, 0.639], [1.278, 1.807, 0.639], [-1.278, 1.807, 0.639], [-1.278, 5.42, 0.639], [1.278, 5.42, 0.639], [1.278, 0.903, 1.916], [-1.278, 0.903, 1.916], [-1.278, 4.517, 1.916], [1.278, 4.517, 1.916], [2.555, 3.613, 1.916], [0.0, 3.613, 1.916], [-5.11, 3.613, 1.916], [-2.555, 3.613, 1.916], [2.555, 2.71, 3.194], [0.0, 2.71, 3.194], [0.0, 6.323, 3.194], [-2.555, 2.71, 3.194], [-1.278, 1.807, 3.194], [1.278, 5.42, 3.194], [1.278, 1.807, 3.194], [-1.278, 5.42, 3.194], [-1.274, 4.519, 4.472], [1.288, 0.904, 4.466], [0.002, 3.617, 4.467], [1.281, 4.518, 4.468], [-1.268, 0.903, 4.47], [2.561, 3.62, 4.464], [-2.546, 3.612, 4.47], [0.009, 0.003, 4.467], [0.01, 2.71, 5.744], [-2.554, 2.707, 5.749], [2.555, 2.714, 5.741], [1.276, 5.42, 5.742], [-0.003, 6.322, 5.743], [1.284, 1.801, 5.742], [-1.28, 5.419, 5.75], [-1.272, 1.81, 5.744], [-0.0, 3.617, 7.017], [-2.552, 3.617, 7.02], [-0.006, 0.0, 7.018], [2.564, 3.616, 7.018], [1.283, 4.513, 7.011], [1.274, 0.899, 7.015], [-1.276, 4.514, 7.026], [-1.275, 0.907, 7.021], [1.278, 5.415, 8.28], [1.277, 1.803, 8.281], [2.559, 2.698, 8.31], [-0.003, 2.698, 8.306], [-2.55, 2.695, 8.309], [-0.003, 6.31, 8.307], [-1.274, 1.821, 8.326], [-1.277, 5.436, 8.326], [-0.042, 0.088, 9.519], [-0.042, 3.701, 9.519], [2.594, 3.709, 9.515], [-2.516, 3.708, 9.514], [-1.278, 0.907, 9.56], [-1.279, 4.52, 9.559], [1.275, 4.472, 9.533], [-3.835, 4.472, 9.533], [1.286, 6.024, 11.115], [1.286, 2.411, 11.115], [3.863, 4.218, 11.865], [-1.248, 4.218, 11.864], [1.196, 4.237, 13.091], [-3.914, 4.237, 13.091], [-2.436, 2.423, 13.597], [2.674, 2.422, 13.597], [0.004, 6.042, 14.64], [0.004, 2.428, 14.64], [2.54, 4.236, 15.712], [-2.57, 4.236, 15.712], [0.066, 4.236, 16.662], [0.068, 0.622, 16.665], [-1.35, 2.429, 17.288], [-1.348, 6.046, 17.287], [1.293, 6.041, 18.245], [1.296, 2.432, 18.236], [3.852, 4.233, 19.31], [-1.254, 4.238, 19.303]]}}, {"contact_face": "(010)", "contact_strains_percent": [3.1, -3.9], "area_angstrom2": 36.9, "formula": "B64N64Si14Zr14", "electron_barrier_eV": 2.89, "hole_barrier_eV": 2.89, "interface_energy_J_per_m2": 3.61, "k_mesh": [6, 4, 1], "largest_force_eV_per_angstrom": 0.339, "relaxation_settled": true, "thickest_mixed_layer_angstrom": 0.0, "contact_atoms": 28, "contact_atoms_over_3.6_angstrom_from_the_semiconductors": 20, "structure_from_the_learned_potential": {"lattice_angstrom": [[5.11, 0.0, 0.0], [0.0, 7.227, 0.0], [-1.299, -1.795, 34.675]], "species": ["Zr", "Si", "Si", "Zr", "Zr", "Si", "Si", "Zr", "N", "N", "B", "N", "N", "B", "B", "B", "N", "N", "N", "B", "B", "B", "B", "N", "N", "N", "N", "N", "B", "B", "B", "B", "B", "B", "N", "B", "N", "B", "N", "N", "B", "N", "N", "B", "B", "N", "N", "B", "N", "N", "N", "N", "B", "B", "B", "B", "N", "N", "N", "N", "B", "B", "B", "B", "N", "N", "N", "N", "B", "B", "B", "B", "N", "N", "N", "N", "B", "B", "B", "B", "N", "N", "N", "N", "B", "B", "B", "B", "N", "N", "N", "N", "B", "B", "B", "B", "N", "B", "B", "B", "N", "B", "N", "N", "N", "B", "B", "N", "B", "N", "B", "N", "B", "B", "B", "B", "N", "N", "N", "N", "B", "N", "B", "B", "B", "N", "N", "N", "B", "B", "B", "B", "N", "N", "N", "N", "Zr", "Si", "Si", "Zr", "Zr", "Si", "Zr", "Si", "Zr", "Zr", "Si", "Si", "Si", "Zr", "Si", "Zr", "Zr", "Zr", "Si", "Si"], "cartesian_positions_angstrom": [[4.769, 2.143, -13.592], [3.441, 4.74, -13.593], [2.309, 1.096, -13.566], [0.962, 5.742, -13.539], [2.186, 3.108, -11.74], [0.985, 0.629, -11.67], [4.724, 4.127, -11.674], [3.59, 6.67, -11.637], [2.565, 6.242, -9.58], [2.564, 2.664, -9.569], [1.272, 1.838, -9.533], [5.08, 6.277, -9.553], [0.013, 2.662, -9.534], [3.84, 5.458, -9.429], [1.262, 5.579, -9.383], [3.855, 1.971, -9.372], [1.276, 4.497, -8.33], [1.278, 0.862, -8.326], [3.829, 0.881, -8.332], [2.557, -0.01, -8.303], [5.104, -0.007, -8.302], [2.555, 3.602, -8.294], [0.01, 3.588, -8.3], [3.84, 4.465, -8.303], [2.566, 6.312, -7.025], [2.552, 2.695, -7.019], [5.109, 6.314, -7.024], [0.004, 2.702, -7.015], [1.274, 1.795, -7.005], [3.84, 5.405, -6.996], [1.282, 5.426, -6.987], [3.838, 1.807, -6.991], [0.006, 3.609, -5.73], [2.557, 0.001, -5.738], [1.28, 0.898, -5.751], [2.557, 3.615, -5.734], [1.28, 4.513, -5.75], [5.112, -0.001, -5.737], [3.832, 0.902, -5.75], [3.837, 4.511, -5.747], [1.284, 1.804, -4.465], [0.006, 2.702, -4.467], [2.553, 6.321, -4.475], [3.836, 1.808, -4.463], [1.279, 5.419, -4.465], [2.556, 2.706, -4.474], [5.112, 6.32, -4.471], [3.833, 5.42, -4.464], [3.832, 4.517, -3.194], [3.832, 0.903, -3.194], [1.278, 4.517, -3.194], [1.278, 0.903, -3.194], [0.0, 0.0, -3.194], [0.0, 3.613, -3.194], [2.555, 0.0, -3.194], [2.555, 3.613, -3.194], [0.0, 6.323, -1.916], [0.0, 2.71, -1.916], [2.555, 6.323, -1.916], [2.555, 2.71, -1.916], [1.278, 1.807, -1.916], [1.278, 5.42, -1.916], [3.832, 1.807, -1.916], [3.832, 5.42, -1.916], [1.278, 0.903, -0.639], [1.278, 4.517, -0.639], [3.832, 0.903, -0.639], [3.832, 4.517, -0.639], [2.555, 3.613, -0.639], [2.555, 7.227, -0.639], [5.11, 3.613, -0.639], [5.11, 7.227, -0.639], [2.555, 2.71, 0.639], [2.555, 6.323, 0.639], [0.0, 2.71, 0.639], [0.0, 6.323, 0.639], [3.832, 5.42, 0.639], [3.832, 1.807, 0.639], [1.278, 5.42, 0.639], [1.278, 1.807, 0.639], [3.832, 4.517, 1.916], [3.832, 0.903, 1.916], [1.278, 4.517, 1.916], [1.278, 0.903, 1.916], [0.0, 0.0, 1.916], [0.0, 3.613, 1.916], [2.555, 0.0, 1.916], [2.555, 3.613, 1.916], [0.0, 6.323, 3.194], [0.0, 2.71, 3.194], [2.555, 6.323, 3.194], [2.555, 2.71, 3.194], [1.278, 1.807, 3.194], [1.278, 5.42, 3.194], [3.832, 1.807, 3.194], [3.832, 5.42, 3.194], [3.834, 4.511, 4.467], [2.552, -0.001, 4.468], [2.556, 3.611, 4.465], [0.006, 3.613, 4.468], [1.275, 0.901, 4.471], [5.111, -0.002, 4.469], [3.831, 0.899, 4.471], [1.281, 4.519, 4.476], [2.547, 2.705, 5.748], [3.832, 5.415, 5.737], [1.272, 1.798, 5.742], [2.55, 6.315, 5.748], [3.825, 1.8, 5.739], [5.112, 6.311, 5.748], [1.277, 5.418, 5.742], [5.102, 2.704, 5.755], [2.557, -0.003, 6.987], [5.105, 3.617, 6.995], [2.558, 3.598, 7.002], [0.005, -0.021, 7.006], [3.839, 0.884, 7.018], [1.276, 0.885, 7.026], [3.828, 4.503, 7.02], [1.279, 4.501, 7.023], [1.278, 1.788, 8.302], [2.563, 2.652, 8.301], [1.276, 5.401, 8.304], [3.843, 1.781, 8.298], [3.827, 5.402, 8.303], [0.001, 6.272, 8.323], [5.11, 2.686, 8.329], [2.547, 6.292, 8.325], [2.583, 0.159, 9.369], [5.093, 3.767, 9.383], [2.562, 3.639, 9.434], [5.112, 0.023, 9.533], [3.852, 0.853, 9.528], [3.8, 4.461, 9.554], [1.294, 0.851, 9.573], [1.289, 4.431, 9.579], [2.292, 4.874, 11.636], [4.796, 6.059, 11.658], [3.425, 2.334, 11.67], [0.888, 1.31, 11.732], [4.775, 3.946, 13.53], [1.011, 6.526, 13.554], [3.472, 0.344, 13.581], [2.142, 2.942, 13.584], [2.213, 4.953, 15.456], [0.932, 1.336, 15.461], [3.558, 2.37, 15.454], [4.704, 5.97, 15.447], [1.0, 6.547, 17.331], [3.489, 0.341, 17.332], [2.146, 2.933, 17.332], [4.772, 3.956, 17.332], [2.213, 4.953, 19.207], [0.931, 1.337, 19.202], [3.557, 2.371, 19.21], [4.703, 5.969, 19.219]]}, "structure_relaxed_in_r2scan": {"lattice_angstrom": [[5.11, 0.0, 0.0], [0.0, 7.227, 0.0], [-1.325, -1.815, 34.543]], "species": ["Zr", "Si", "Si", "Zr", "Zr", "Si", "Si", "Zr", "N", "N", "B", "N", "N", "B", "B", "B", "N", "N", "N", "B", "B", "B", "B", "N", "N", "N", "N", "N", "B", "B", "B", "B", "B", "B", "N", "B", "N", "B", "N", "N", "B", "N", "N", "B", "B", "N", "N", "B", "N", "N", "N", "N", "B", "B", "B", "B", "N", "N", "N", "N", "B", "B", "B", "B", "N", "N", "N", "N", "B", "B", "B", "B", "N", "N", "N", "N", "B", "B", "B", "B", "N", "N", "N", "N", "B", "B", "B", "B", "N", "N", "N", "N", "B", "B", "B", "B", "N", "B", "B", "B", "N", "B", "N", "N", "N", "B", "B", "N", "B", "N", "B", "N", "B", "B", "B", "B", "N", "N", "N", "N", "B", "N", "B", "B", "B", "N", "N", "N", "B", "B", "B", "B", "N", "N", "N", "N", "Zr", "Si", "Si", "Zr", "Zr", "Si", "Zr", "Si", "Zr", "Zr", "Si", "Si", "Si", "Zr", "Si", "Zr", "Zr", "Zr", "Si", "Si"], "cartesian_positions_angstrom": [[4.94, 2.294, -13.509], [3.628, 4.848, -13.467], [2.482, 1.184, -13.478], [1.123, 5.846, -13.421], [2.439, 3.163, -11.645], [1.083, 0.768, -11.581], [4.97, 4.167, -11.487], [3.705, 6.798, -11.545], [2.58, 6.245, -9.577], [2.557, 2.712, -9.515], [1.273, 1.88, -9.561], [5.087, 6.294, -9.53], [0.005, 2.696, -9.528], [3.856, 5.448, -9.436], [1.27, 5.555, -9.429], [3.842, 1.947, -9.479], [1.278, 4.517, -8.311], [1.283, 0.884, -8.335], [3.834, 0.895, -8.335], [2.564, 0.004, -8.337], [5.108, 0.012, -8.32], [2.553, 3.62, -8.298], [0.008, 3.604, -8.306], [3.84, 4.484, -8.285], [2.56, 6.332, -7.021], [2.553, 2.713, -7.009], [5.11, 6.334, -7.007], [0.005, 2.704, -7.013], [1.281, 1.806, -7.035], [3.837, 5.427, -7.012], [1.278, 5.439, -7.012], [3.832, 1.814, -7.026], [0.001, 3.615, -5.747], [2.556, 0.007, -5.748], [1.282, 0.91, -5.751], [2.556, 3.619, -5.743], [1.278, 4.522, -5.746], [5.112, 0.011, -5.745], [3.831, 0.911, -5.75], [3.834, 4.523, -5.742], [1.279, 1.811, -4.469], [0.003, 2.715, -4.47], [2.557, 6.328, -4.472], [3.834, 1.812, -4.468], [1.278, 5.427, -4.466], [2.556, 2.714, -4.471], [5.11, 6.33, -4.47], [3.834, 5.426, -4.465], [3.832, 4.517, -3.194], [3.832, 0.903, -3.194], [1.278, 4.517, -3.194], [1.278, 0.903, -3.194], [0.0, 0.0, -3.194], [0.0, 3.613, -3.194], [2.555, 0.0, -3.194], [2.555, 3.613, -3.194], [0.0, 6.323, -1.916], [0.0, 2.71, -1.916], [2.555, 6.323, -1.916], [2.555, 2.71, -1.916], [1.278, 1.807, -1.916], [1.278, 5.42, -1.916], [3.832, 1.807, -1.916], [3.832, 5.42, -1.916], [1.278, 0.903, -0.639], [1.278, 4.517, -0.639], [3.832, 0.903, -0.639], [3.832, 4.517, -0.639], [2.555, 3.613, -0.639], [2.555, 7.227, -0.639], [5.11, 3.613, -0.639], [5.11, 7.227, -0.639], [2.555, 2.71, 0.639], [2.555, 6.323, 0.639], [0.0, 2.71, 0.639], [0.0, 6.323, 0.639], [3.832, 5.42, 0.639], [3.832, 1.807, 0.639], [1.278, 5.42, 0.639], [1.278, 1.807, 0.639], [3.832, 4.517, 1.916], [3.832, 0.903, 1.916], [1.278, 4.517, 1.916], [1.278, 0.903, 1.916], [0.0, 0.0, 1.916], [0.0, 3.613, 1.916], [2.555, 0.0, 1.916], [2.555, 3.613, 1.916], [0.0, 6.323, 3.194], [0.0, 2.71, 3.194], [2.555, 6.323, 3.194], [2.555, 2.71, 3.194], [1.278, 1.807, 3.194], [1.278, 5.42, 3.194], [3.832, 1.807, 3.194], [3.832, 5.42, 3.194], [3.834, 4.524, 4.471], [2.552, 0.004, 4.469], [2.558, 3.62, 4.464], [0.002, 3.622, 4.465], [1.274, 0.906, 4.468], [5.108, 0.002, 4.47], [3.831, 0.904, 4.467], [1.28, 4.523, 4.474], [2.552, 2.713, 5.74], [3.831, 5.427, 5.748], [1.275, 1.808, 5.741], [2.552, 6.328, 5.751], [3.832, 1.808, 5.742], [5.109, 6.326, 5.752], [1.276, 5.428, 5.749], [5.11, 2.715, 5.744], [2.552, 0.01, 7.022], [5.108, 3.627, 7.012], [2.556, 3.617, 7.01], [0.001, 0.001, 7.032], [3.835, 0.9, 7.008], [1.272, 0.908, 7.012], [3.83, 4.521, 7.008], [1.28, 4.52, 7.017], [1.272, 1.81, 8.303], [2.558, 2.674, 8.283], [1.281, 5.417, 8.333], [3.835, 1.793, 8.306], [3.826, 5.43, 8.318], [0.002, 6.301, 8.329], [5.106, 2.704, 8.312], [2.55, 6.31, 8.328], [2.563, 0.135, 9.471], [5.098, 3.748, 9.421], [2.575, 3.636, 9.44], [5.1, 0.068, 9.556], [3.834, 0.883, 9.525], [3.807, 4.483, 9.528], [1.278, 0.896, 9.518], [1.297, 4.436, 9.574], [2.39, 4.985, 11.55], [4.88, 6.18, 11.578], [3.647, 2.373, 11.499], [1.116, 1.35, 11.646], [4.911, 4.032, 13.419], [1.162, 6.596, 13.477], [3.62, 0.478, 13.503], [2.302, 3.033, 13.47], [2.343, 5.025, 15.372], [1.094, 1.406, 15.378], [3.72, 2.487, 15.373], [4.835, 6.072, 15.374], [1.16, 6.627, 17.272], [3.647, 0.473, 17.27], [2.288, 3.026, 17.271], [4.91, 4.064, 17.27], [2.34, 5.024, 19.171], [1.091, 1.408, 19.163], [3.718, 2.488, 19.169], [4.832, 6.071, 19.168]]}}], "notes_on_the_results": {"notes": ["the search could add or remove atoms at the chemical potentials given, as if from a reservoir, and the interface energy includes what that gained; had the two crystals been their only source, with pure elements left over, the same cells would give 3.75 J/m², or less if those elements reacted in turn"]}, "run_times": ["structure search with the learned potential PET-MAD, 4 runs (145 to 232 atoms): 561 to 942 s each on 16 vCPUs (AMD EPYC, Intel Xeon).", "r²SCAN relaxation in our DFT code, 2 runs (145 to 156 atoms): 209 to 223 s each on 16 vCPUs (AMD EPYC).", "r²SCAN single point in our DFT code (145 atoms): 312 s on 16 vCPUs (Intel Xeon).", "r²SCAN single point in our DFT code (156 atoms): 97 s on 16 vCPUs (AMD EPYC)."]}